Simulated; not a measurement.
{"formula": "VOTe", "space_group": "Pmmn", "property": "Bader charges", "method": {"name": "r²SCAN+rVV10, with Bader's analysis of the density", "program": "our DFT code", "known_error": "In our tests on over 100 crystals, our DFT code's and VASP's mean charges of an element differed by 0.01 e in the median, and by about 0.3 e at most, in perchlorates, where our DFT code's match a calculation with all the electrons."}, "notes": ["A Bader charge is not an oxidation state: in a salt it's usually smaller, and in an alloy it also counts how the atoms share the space.", "Our own script averages the atoms' charges, and gives any maximum of the density on a bond between two like atoms of a non-metal or metalloid to those atoms.", "Electrons between the atoms, as in an electride, count as an atom's unless the density has a maximum there.", "The values leave out spin–orbit coupling.", "The remaining notes are on the crystal's structure and ground state.", "Without a U, r²SCAN+rVV10 can turn an insulating oxide or halide with moments into a metal.", "r²SCAN+rVV10 can give a metal moments that are too large, or that the real one lacks, and can choose the wrong order."], "caution": "The crystal's structure or ground state is in some doubt; see the notes after the results.", "structure": {"origin_choice": 2, "cell": {"a": 3.228, "b": 3.567, "c": 9.137}, "sites": [["V", "2a", 0.25, 0.25, 0.1135], ["O", "2b", 0.25, 0.75, 0.0086], ["Te", "2a", 0.25, 0.25, 0.6878]], "relaxed_in": "r²SCAN+rVV10", "starting_structure": "a calculated one from the Alexandria database"}, "values": {"mean_charges_e": {"V": 1.7, "O": -1.19, "Te": -0.51}, "mean_basin_volumes_Å3": {"V": 9.2, "O": 9.5, "Te": 33.9}}, "ground_state": {"method": "r²SCAN+rVV10", "program": "our DFT code", "energy_above_hull_meV_per_atom": 167, "magnetic_order": "ferromagnetic", "kind_of_order_is_decided_in_this_method": false}, "notes_on_the_results": {"notes": ["The remaining notes are on the crystal's structure and ground state.", "The crystal's relaxation began in space group P4/nmm with 6 atoms in the primitive cell, and didn't keep that symmetry.", "The magnetic order is undecided, since the lowest states are too close to rank with confidence."]}, "run_times": {"this_property": ["Our DFT code, r²SCAN+rVV10 single point with Bader charges (12 atoms, 400 k-points, spin-polarised): 60 s on 16 vCPUs (AMD EPYC)."]}}